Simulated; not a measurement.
{"formula": "MgHgSe2", "space_group": "Cm", "property": "point defect", "of": {"defect": "Se vacancy", "site": ["Se", "2a", 0.3118, 0, 0.4379]}, "method": {"name": "r²SCAN+rVV10 supercell at one k-point, searched from several starting structures in PBEsol, corrected for its size, and set against HSE06's band edges", "program": "VASP 6.6.1, with our DFT code for the band edges and the permittivity, and pydefect 0.10.1 for the correction", "known_error": "Seven anion vacancies' levels were 0.6 eV from measured ones on average; formation energies were 0.5 eV off for Schottky and Frenkel pairs, nearly all in halides, and a like calculation of neutral oxygen vacancies was 0.8 eV off."}, "notes": ["Only the nearest neighbours are listed, so longer bonds may be left out.", "The remaining notes are on the crystal's structure and ground state.", "Without spin–orbit coupling, a narrow gap in r²SCAN+rVV10 of a compound of Sb, Te, Hg or Tl can be too wide as well as too narrow."], "caution": "Some of these results are doubtful; see the notes after them.", "values": {"host_band_gap_eV": 1.5, "stable_charges": [2, 0], "further_charges_may_be_stable": true, "transition_levels": [{"charges": "+2/0", "above_valence_band_eV": 0.84, "below_conduction_band_eV": 0.66}], "formation_energy_with_fermi_level_at_valence_band_top_eV": {"+2": -0.16, "0": 1.51}, "formation_energy_with_fermi_level_in_mid_gap_eV": 1.34, "growth_for_these_energies": {"favours_the_defect": "most", "chemical_potentials_from_elements_at_0_K_eV": {"Se": -0.51}, "in_equilibrium_with": ["the phases into which the crystal would decompose, in its place", "elemental Hg", "solid HgSe from the Materials Project"]}, "opposite_growth": {"chemical_potentials_from_elements_at_0_K_eV": {"Se": -0.07}, "in_equilibrium_with": ["the phases into which the crystal would decompose, in its place", "solid MgSe from the Materials Project", "solid MgSe₂ from the Materials Project"], "adds_to_formation_energy_eV": 0.44}}, "structure": {"cell": {"a": 14.17, "b": 4.289, "c": 7.339, "beta": 100.29}, "sites": [["Mg", "2a", 0, 0, 0], ["Mg", "2a", 0.2525, 0, 0.7483], ["Hg", "2a", 0.5027, 0, 0.5032], ["Hg", "2a", 0.75, 0, 0.2372], ["Se", "2a", 0.0693, 0, 0.7], ["Se", "2a", 0.3118, 0, 0.4379], ["Se", "2a", 0.5585, 0, 0.1754], ["Se", "2a", 0.8164, 0, 0.9197]], "relaxed_in": "r²SCAN+rVV10", "starting_structure": "a calculated one from the Alexandria database"}, "ground_state": {"method": "r²SCAN+rVV10", "program": "our DFT code", "energy_above_hull_meV_per_atom": 35, "magnetic_order": "none"}, "notes_on_the_results": {"notes": ["Charges from +2 to 0 were calculated, in a supercell of 48 atoms whose images lie 11.3 Å apart. There, at one mean-value k-point, away from Γ, VASP relaxed ten defect structures with PBEsol, and then, with r²SCAN+rVV10, the best at each charge that the defect held. A relaxation stops, often at its first step in the second functional, once it is predicted to gain under 4 meV more in the first or 8 meV in the second, and that gain is counted. One that runs out of steps may have up to 50 meV left. The size correction (after Kumagai and Oba) uses a static permittivity taken as 10.9 to 14.0 by axis. In our DFT code's perturbation theory with r²SCAN a polar vibration is too near zero in frequency to fix the permittivity, and that vibration is taken as real and very soft. Of three sites it is on the one that is lowest at a charge of +2, by 0.37 and 0.65 eV in PBEsol. Its other charges were started only there, and on another site its levels may differ. Of the four sites that Se has, only three were calculated.", "Aligned by the mean electrostatic potential, HSE06's valence-band top lies 0.28 eV below r²SCAN+rVV10's, and its conduction-band bottom 0.20 eV above r²SCAN+rVV10's, whose gap is 1.02 eV with the supercell's settings. These values leave out spin–orbit coupling, which narrows the ground state's gap by 0.07 eV. Unless it is said below, a deep level stays put while those edges move, so its depth changes by that edge's shift.", "The level (+2/0) takes more than one electron at once (negative U), and there the charge +1 lies 0.61 eV higher by a hydrogen-like estimate.", "At a charge of +2, its nearest Mg (at first 2.56 Å away) moves about 0.65 Å outwards, and its 3 nearest Hg (at first 2.66 Å away) move about 0.6 Å outwards. At a charge of 0, one Hg atom nearby moves 1.6 Å towards the site, and then has 1 Mg at 2.88 Å and 3 Se at 3.11 to 3.26 Å.", "These energies put the crystal 35 meV per atom above its competing phases of other formulas, so it is taken as level with them, which narrows the chemical potentials' range or fixes them.", "No run was made at a negative charge, since the search stops where PBEsol shows no level of the defect's own for more electrons, so such a state isn't ruled out.", "With the Fermi level less than 0.08 eV above the valence-band top its energy is below zero, so it would form until it had pushed the Fermi level back.", "Another form of this crystal is 1 meV per atom lower, so this one may be unstable to a distortion that this supercell can't hold."]}, "run_times": {"this_property": ["Our DFT code, r²SCAN single point, 2 runs (8 atoms): 17 s (48 k-points) and 36 s (200 k-points) on 4 vCPUs (AMD EPYC).", "Our DFT code, r²SCAN single point with band energies, 2 runs (8 atoms, 48 k-points): 14 s (bands at 5 k-points) and 41 s (bands at 97 k-points) on 4 vCPUs (AMD EPYC).", "Our DFT code, HSE06 single point (8 atoms, 80 k-points): 3.4 min on 16 vCPUs (Intel Xeon).", "Our DFT code, r²SCAN single point with band energies (8 atoms, 80 k-points, bands at 4 k-points): 23 s on 4 vCPUs (Intel Xeon).", "Our DFT code, r²SCAN DFPT Γ-point phonons, permittivity and Born charges with their ground state (8 atoms, 120 k-points, 945-point k-mesh for the density and further k-points of its own for the field's response): 7.0 min on 16 vCPUs (Intel Xeon).", "pydefect, finite-size charge corrections, 8 runs: 2 to 3 s each on 4 vCPUs (Intel Xeon), summing to 17 s.", "Its runs, timed or not, include those on the perfect crystal, and any on an element, but not those behind its hull of competing phases."]}}